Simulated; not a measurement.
{"property": "migration barrier of a dopant or an impurity", "host": "HfO2", "host_structure": "monoclinic", "guest": "K", "defect": "interstitial K", "charge": 1, "unpaired_electrons": 0, "choice_of_charge": "Only this charge was tried. It needn't be the stable one at a given Fermi level.", "definition": "The highest point of the lowest path that was found on which the guest can travel without end in at least one direction, counted from the defect's lowest form (a form is a relaxed local minimum), at a fixed charge and spin. As for diffusion in equilibrium, the path needn't pass through that form, though a guest that starts there has to get out of it first. The guest may take a host atom's site while that atom stays beside it (within 3.3 Å for the lowest form, unless the path has a lower one, and about 4.7 Å on the way, or 0.3 Å more in the larger cell). It leaves out the energy to form the defect, and any trapping at others.", "method": "Plane-wave PAW DFT in our DFT code, on the host's r²SCAN lattice, with the supercell fixed and all atoms free. Forms were relaxed from many starts and joined by climbing-image elastic bands, in r²SCAN at 420 eV, in 96 sites with one mean-value k-point. The search then went on from its low forms and hops in 240 sites with the Γ point. In all it took 135 relaxations and 88 bands in r²SCAN. r²SCAN's barrier is from single points on the deciding structures, at 520 eV with one mean-value k-point. HSE06's adds to each of those the change from r²SCAN to HSE06 in the 96-site cell, where both relaxed the forms and the bands. HSE06 had no search of its own. The barrier has no spin polarisation. Single points at 420 eV, with the searches' k-points, then tested the lowest form and the highest saddle against r²SCAN's triplet and, if that lay under 2.5 eV above, against a start with opposite spins. Warnings about magnetism can come from those. A charged cell has a uniform background, and no correction, which would nearly cancel in a barrier. There is no zero-point, thermal, spin–orbit or added dispersion term.", "known_errors": "Against measured barriers of interstitials, r²SCAN missed 13 in covalent semiconductors, mostly silicon, by 0.11 eV on average (at worst 0.75 too low); 5 of H, Li and He in TiO₂, SnO₂ and In₂O₃ by 0.42 eV on average (at worst 1.15 too low); and 10 loosely measured ones, most in nitrides, by 0.43 eV on average (at worst 1.15 too low). HSE06 did about as well. None was of a halogen or in HfO₂, ZrO₂ or Al₂O₃, and a measured barrier can include trapping or be along a harder direction. The search can miss a lower form or path. A second one, with other random starts and twice the effort, moved 3 of 97 barriers by over 0.1 eV. VASP, on the same structures, came within 0.02 eV of 18 r²SCAN barriers of closed-shell defects in hosts with a gap, on average, and 0.11 at worst.", "migration_barrier_eV": {"r2SCAN": 2.23, "HSE06": 2.25}, "r2SCAN_barrier_is_for_travel": "along [0 1 0]", "directions": {"about": "These are r²SCAN's as relaxed, and those by extent count from form A. Directions and planes are in the conventional cell, and stand for their equivalents, which together may span more dimensions than one path does. All but the lowest had a lighter search, and so are upper bounds.", "r2SCAN_barriers_by_extent_of_travel_eV": {"along [0 1 0]": 2.23, "within the (-1 0 2) plane": 2.41, "in all three dimensions": 2.74}}, "path": {"about": "Structures and energies here are r²SCAN's as relaxed, before the final single points, and energies count from form A. A letter stands for all of a form's copies by symmetry, and a hop may be taken either way. Up to five of the lowest forms are listed, with those on the path. Other atoms than those named may lie well off their sites.", "forms": {"A": {"r2SCAN_energy_eV": 0.0, "is": "K between the sites. Nearest to the guest are 5 O at 2.22 to 2.39 Å, 1 Hf at 2.52 Å, 2 O at 2.67 to 2.68 Å and 1 Hf at 2.73 Å."}, "B": {"r2SCAN_energy_eV": 0.78, "is": "K 0.6 Å from a site of Hf, with a displaced Hf atom 2.4 Å from it. Nearest to the guest are 3 O at 2.24 to 2.29 Å, 1 Hf at 2.44 Å and 4 O at 2.50 to 2.60 Å."}, "C": {"r2SCAN_energy_eV": 1.36, "is": "K between the sites. Nearest to the guest are 1 O at 2.14 Å, 5 O at 2.37 to 2.58 Å and 1 Hf at 2.48 Å."}, "D": {"r2SCAN_energy_eV": 1.96, "is": "K between the sites. Nearest to the guest are 6 O at 2.24 to 2.54 Å and 1 Hf at 2.55 Å."}, "E": {"r2SCAN_energy_eV": 2.11, "is": "K 0.4 Å from a site of Hf, with a displaced Hf atom 2.7 Å from it. Nearest to the guest are 7 O at 2.32 to 2.48 Å and 1 Hf at 2.73 Å."}}, "hops": [{"hop": 1, "between": ["A", "D"], "largest_moves": "Hf by 1.5 Å", "r2SCAN_energies_along_it_eV": [0.0, 0.35, 1.41, 2.21, 1.96]}, {"hop": 2, "between": ["D", "B"], "largest_moves": "K by 2.5 Å", "r2SCAN_energies_along_it_eV": [1.96, 2.09, 2.23, 1.92, 1.26, 0.94, 0.78], "is_the_highest": true}, {"hop": 3, "between": ["B", "C"], "largest_moves": "K by 2.2 Å", "r2SCAN_energies_along_it_eV": [0.78, 0.98, 1.61, 1.95, 1.6, 1.36]}, {"hop": 4, "between": ["A", "C"], "largest_moves": "Hf by 1.6 Å and K by 0.6 Å", "r2SCAN_energies_along_it_eV": [0.0, 0.25, 1.1, 1.48, 1.58, 1.47, 1.36]}], "a_sequence_of_hops_that_repeats": [1, 2, 3, 4], "at_the_highest_saddle": "Nearest to the guest are 6 O at 2.19 to 2.60 Å and 2 Hf at 2.68 to 2.69 Å."}, "r2SCAN_as_relaxed_by_sites_in_the_supercell_eV": {"96": 2.3, "240": 2.23, "96, for the larger cell's form and saddle": 2.23}, "structures": {"about": "The cells are the host's r²SCAN ones. The atoms are those within 4.5 Å of the guest, in Å from it, as r²SCAN relaxed them. The saddle needn't lie beside the lowest form.", "space_group": "P2_1/c (14)", "conventional_cell_ang": [[5.114, 0.0, 0.0], [0.0, 5.182, 0.0], [-0.871, 0.0, 5.223]], "supercell_ang": [[-3.373, 10.363, -10.446], [3.373, 10.363, 10.446], [14.471, 0.0, 5.223]], "lowest_form": ["K 0.00 0.00 0.00", "O -0.67 1.31 1.67", "O -1.21 -1.79 0.60", "O 1.91 -1.14 -0.58", "O 0.05 1.99 -1.29", "O -0.54 -0.75 -2.20", "Hf 1.30 0.40 -2.12", "O 1.29 -1.15 2.04", "O 2.26 1.40 -0.28", "Hf -2.39 -0.06 1.31", "Hf 0.72 2.65 0.74", "Hf 0.69 -2.78 0.76", "O -2.80 1.39 -0.22", "Hf 2.98 -0.08 1.13", "Hf -1.79 -2.27 -1.43", "O 1.81 1.50 2.33", "Hf 0.24 0.43 3.36", "O -1.49 -0.70 3.09", "O -0.04 -3.30 -1.15", "O -3.36 -1.10 -0.44", "Hf -1.73 2.97 -1.47", "O -0.98 3.68 0.40", "O -2.38 1.47 -2.85", "O 0.44 1.00 -3.87", "O 2.27 -1.16 -3.17", "Hf -1.33 -0.09 -4.06", "O 2.79 1.52 -2.94", "Hf 3.41 -2.24 -1.48", "O -3.34 1.47 2.41", "O -2.89 -1.19 -3.06", "Hf -3.97 0.37 -1.88", "O 2.28 -3.80 -0.25", "O 4.14 -1.59 0.44"], "highest_saddle": ["K 0.00 0.00 0.00", "O -2.04 0.36 0.72", "O 1.94 -0.85 -0.80", "O 0.98 0.36 2.11", "O -0.97 -0.10 -2.22", "O 0.50 -2.18 1.22", "O 0.88 1.96 -1.46", "Hf -0.87 1.54 2.01", "Hf 0.59 -1.47 -2.17", "Hf 2.23 -1.28 1.43", "Hf -2.68 1.02 -1.18", "O 0.39 2.91 1.13", "Hf 2.75 1.03 -1.27", "O -1.90 2.62 0.13", "O -2.01 -2.72 0.28", "O 1.73 0.16 -3.08", "Hf -3.06 -1.23 1.40", "O -1.84 -0.10 3.14", "Hf -0.31 3.58 -0.80", "O 0.87 -3.30 -1.51", "Hf 0.06 1.47 -3.43", "O -1.44 2.53 -2.44", "O 3.81 -0.01 0.41", "O -3.79 -0.58 -0.59", "O -1.29 -2.63 -2.57", "O 3.24 2.46 0.17", "Hf -0.72 -3.65 1.76", "O 3.28 -2.81 0.22", "O -0.05 2.08 3.82", "Hf 1.71 0.95 3.99", "O 3.29 -0.16 3.02"]}, "warnings_in_any_run_including_those_set_aside": {"cutoff_below_recommended": "The cutoff of 420 eV is below the recommended 500 eV.", "changed_orbitals": "An atom's p, d or f electrons moved to other orbitals or atoms between two SCF runs.", "neb_end_point": "The first end point is at least 0.522 eV higher than another geometry on the same side of the energy maximum, so the barrier from this end point is underestimated."}, "run_times": ["a first look at one charge, with several r²SCAN relaxations side by side, in our DFT code (97 atoms): 310 s on 16 vCPUs (AMD EPYC).", "a stretch of the search, which is many r²SCAN relaxations and elastic bands, in our DFT code, 4 runs (97 to 241 atoms): 2,378 to 6,332 s each on 16 vCPUs (AMD EPYC).", "r²SCAN single point, in our DFT code, 2 runs (97 atoms): 30 to 34 s each on 16 vCPUs (AMD EPYC).", "r²SCAN single point, at the higher cutoff and on the finer mesh, in our DFT code, 4 runs (241 atoms): 114 to 264 s each on 16 vCPUs (AMD EPYC, Intel Xeon).", "relaxations in r²SCAN and then in HSE06, in our DFT code (97 atoms): 118 s on 16 vCPUs (AMD EPYC).", "elastic bands in r²SCAN and then in HSE06, with their ends' relaxations, in our DFT code, 3 runs (97 atoms): 447 to 618 s each on 16 vCPUs (AMD EPYC).", "HSE06 single point, in our DFT code (97 atoms): 92 s on 16 vCPUs (AMD EPYC).", "r²SCAN single points that test a closed shell against spin-polarised states, in our DFT code, 3 runs (97 to 241 atoms): 89 to 329 s each on 16 vCPUs (AMD EPYC)."]}